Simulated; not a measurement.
{"formula": "Sr2MgGa4Sn3", "space_group": "P-4m2", "property": "Mössbauer parameters", "of": {"nucleus": "119Sn"}, "method": {"name": "r²SCAN", "program": "dft", "known_error": "In our tests its isomer shifts missed 27 measured ones by 0.12 mm/s on average, and its splittings were typically a quarter off, and too large for tin(II)."}, "notes": ["The parameters are for atoms at rest. Velocities are for the γ ray of 23.87 keV. The splitting has the sign of eQVzz, for the excited level's tabulated quadrupole moment Q of −132 mb (Stone, IAEA, INDC(NDS)-0833, 2021). A site's number counts its element's sites in the structure's order.", "The isomer shift is against CaSnO₃ or SnO₂, from the density at the nucleus by a straight line that is fitted to the measured shifts of 27 sites. How well it ranks similar crystals hasn't been tested.", "Spin–orbit coupling is left out, which can move the gradients at and beside Sn. In our tests it moved some heavy elements' by next to nothing, and Bi's in Bi₂Se₃ by over half.", "The remaining notes are on the crystal's structure and ground state.", "r²SCAN puts grey tin, the reference for Sn, about 0.1 eV per atom too far below white tin, the metal (against the real difference in Mehl et al., arXiv:2010.07168). So a metal's formation energy can be about 0.1 eV too high for each Sn atom, as our fit to measured intermetallics also finds, with a wide scatter. That changes its energy above the hull only where elemental Sn is a competing phase."], "structure": {"cell": {"a": 4.856, "c": 10.891}, "sites": [["Sr", "2g", 0, 0.5, 0.2554], ["Mg", "1a", 0, 0, 0], ["Ga", "1c", 0.5, 0.5, 0.5], ["Ga", "1d", 0, 0, 0.5], ["Ga", "2g", 0, 0.5, 0.8715], ["Sn", "1b", 0.5, 0.5, 0], ["Sn", "2g", 0, 0.5, 0.6253]], "relaxed_in": "r²SCAN", "starting_structure": "a calculated one from the Alexandria database"}, "values": {"sites": {"Sn1": {"isomer_shift_mm_per_s": 2.23, "quadrupole_splitting_mm_per_s": 1.2, "Vzz_1e21_V_per_m2": -14.5, "asymmetry": 0, "Vzz_axis": "along c"}, "Sn2": {"isomer_shift_mm_per_s": 1.9, "quadrupole_splitting_mm_per_s": 0.23, "Vzz_1e21_V_per_m2": -2.7, "asymmetry": 0.18, "Vzz_axis": "along c (towards a neighbouring Ga)"}}, "mean_isomer_shift_mm_per_s": 2.01}, "ground_state": {"method": "r²SCAN", "program": "dft", "energy_above_hull_meV_per_atom": 118, "magnetic_order": "none"}, "notes_on_the_results": {"notes": ["By Löwdin's projections, Sn1's valence shell holds 1.33 s and 2.71 p electrons, of which the p orbital along the axis of Vzz holds 1.00 electrons, and the two across it 0.85 each on average; Sn2's valence shell holds 1.20 s and 2.70 p electrons, of which the p orbital along the axis of Vzz holds 0.90 electrons, and the two across it 0.90 each on average. These counts move charge from anions to cations, so they compare only between sites with like neighbours, and to about 0.03 electron. In our tests an imbalance of under 0.2 electron followed the gradient poorly. In a few test crystals an s electron was worth about +3.6 mm/s of shift, and a p electron −0.4."]}, "run_times": {"this_property": ["r²SCAN single point with electric field gradients, 2 runs (10 atoms): 19 s (726 k-points) and 33 s (1,568 k-points) on 16 vCPUs (Intel Xeon).", "r²SCAN single point (10 atoms, 384 k-points): 83 s on 4 vCPUs (Intel Xeon).", "Together these used 19 vCPU-minutes."]}}